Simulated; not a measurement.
{"formula": "GeSi2As3", "space_group": "C2/m", "property": "effective masses", "method": {"name": "r²SCAN+rVV10 without spin–orbit coupling or phonons, as the bare bands' conductivity masses, averaged over each edge's carriers at 300 K", "program": "The DFT code and BoltzTraP2 26.3.1", "known_error": "In our tests against HSE06 with spin–orbit coupling, r²SCAN's mean masses were 8% off for the electrons of 12 semiconductors and 13% off for the holes of nine, which were mostly too light."}, "notes": ["A carrier's mass is the harmonic mean over directions.", "The distance to the next band is the least at one k-point, among the states within 0.1 eV of the edge.", "Coordinates of k are in the reciprocal axes of the conventional cell."], "caution": "The crystal's structure or ground state is in some doubt; see the notes after the results.", "values": {"electron_mass_mₑ": 0.4, "electron_masses_by_direction_mₑ": {"at 20° from the normal to the ab plane": 0.24, "along b": 0.37, "at 6° from [10−1]": 1.5}, "electron_mass_within_layers_mₑ": 0.3, "electron_density_of_states_mass_mₑ": 0.91, "effective_density_of_conduction_states_at_300_K_per_cm3": 2.2e+19, "conduction_bottom_at": "near k = (0.93, 0.45, −0.46)", "distance_to_the_next_conduction_band_eV": 0.59, "hole_mass_mₑ": 0.54, "hole_masses_by_direction_mₑ": {"along a": 0.26, "along b": 0.62, "normal to the ab plane": 7.5}, "hole_mass_within_layers_mₑ": 0.76, "hole_density_of_states_mass_mₑ": 1.6, "effective_density_of_valence_states_at_300_K_per_cm3": 5.2e+19, "valence_top_at": "zone-boundary point k = (1, 0, −0.5)", "distance_to_the_next_valence_band_eV": 0.36}, "structure": {"cell": {"a": 16.132, "b": 3.707, "c": 9.63, "beta": 105.05}, "sites": [["Ge", "4i", 0.0682, 0, 0.0923], ["Si", "4i", 0.262, 0, 0.7066], ["Si", "4i", 0.3683, 0, 0.582], ["As", "4i", 0.0388, 0, 0.3325], ["As", "4i", 0.3344, 0, 0.3269], ["As", "4i", 0.3426, 0, 0.9507]], "relaxed_in": "r²SCAN+rVV10", "starting_structure": "a calculated one from the Open Quantum Materials Database"}, "ground_state": {"method": "r²SCAN+rVV10", "program": "dft", "energy_above_hull_meV_per_atom": 0, "magnetic_order": "none"}, "notes_on_the_results": {"notes": ["The remaining notes are on the crystal's structure and ground state.", "At its size, the gap in r²SCAN+rVV10 is typically 20 to 40% too narrow, by our tests, and can be under half the real one."]}, "run_times": {"this_property": ["r²SCAN+rVV10 single point with band energies, 5 runs (12 atoms, 36 k-points): from 8 s (bands at 69 k-points) to 24 s (bands at 320 k-points) on 16 vCPUs, summing to 70 s.", "r²SCAN+rVV10 single point with band energies (12 atoms, 36 k-points, bands at 2 k-points): 7 s on 4 vCPUs (AMD EPYC).", "BoltzTraP2, band interpolation and Boltzmann transport (12 atoms, 4 bands, 569 irreducible k-points): 8 s on 4 vCPUs (AMD EPYC).", "Together these used 20 vCPU-minutes."]}}